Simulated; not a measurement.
{"formula": "HoCuSi", "space_group": "P6_3/mmc", "property": "band gap", "method": {"name": "HSE06, without phonons or spin–orbit coupling", "program": "our DFT code", "known_error": "In our tests HSE06 closed several narrow gaps, of up to 0.3 eV, and an optical one of 0.75 eV. A zero can also be false where the real crystal has a lower symmetry."}, "notes": ["The remaining notes are on the crystal's structure and ground state.", "Ho is calculated as trivalent, with its 4f electrons held in the core, so their moment and levels are left out. Its PAW file is pslibrary's, regenerated with an added f projector that was set by agreement with VASP."], "caution": "The crystal's structure or ground state is in some doubt; see the notes after the results.", "structure": {"cell": {"a": 4.096, "c": 7.502}, "sites": [["Ho", "2a", 0, 0, 0], ["Cu", "2c", "1/3", "2/3", 0.25], ["Si", "2d", "1/3", "2/3", 0.75]], "relaxed_in": "r²SCAN", "starting_structure": "a measured one from the Crystallography Open Database"}, "values": {"band_gap_eV": 0.0}, "ground_state": {"method": "r²SCAN", "program": "our DFT code", "energy_above_hull_meV_per_atom": 0, "band_gap_eV": 0.0, "magnetic_order_without_4f_moments": "none"}, "notes_on_the_results": {"notes": ["The remaining notes are on the crystal's structure and ground state.", "Learned potentials relaxed some other structures of this formula and put them higher, and DFT didn't calculate them, so one may still be lower."]}, "run_times": {"this_property": ["Our DFT code, HSE06 single point with band energies (6 atoms, 196 k-points, bands at 4 k-points): 45 s on 16 vCPUs (AMD EPYC)."]}}